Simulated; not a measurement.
{"formula": "Sr2Pd4Zn3Ga", "space_group": "P-4m2", "property": "Bader charges", "method": {"name": "r²SCAN, with Bader's analysis of the density", "program": "our DFT code", "known_error": "In our tests on over 100 crystals, our DFT code's and VASP's mean charges of an element differed by 0.01 e in the median, and by about 0.3 e at most, in perchlorates, where our DFT code's match a calculation with all the electrons."}, "notes": ["Sites are numbered by element in the order of the structure's list, and are given only where an element's atoms differ by 0.05 e or more.", "A Bader charge is not an oxidation state: in a salt it's usually smaller, and in an alloy it also counts how the atoms share the space.", "Our own script averages the atoms' charges, and gives any maximum of the density on a bond between two like atoms of a non-metal or metalloid to those atoms.", "Electrons between the atoms, as in an electride, count as an atom's unless the density has a maximum there."], "structure": {"cell": {"a": 4.356, "c": 10.369}, "sites": [["Sr", "2g", 0, 0.5, 0.2435], ["Pd", "1a", 0, 0, 0], ["Pd", "1b", 0.5, 0.5, 0], ["Pd", "2g", 0, 0.5, 0.626], ["Zn", "1c", 0.5, 0.5, 0.5], ["Zn", "2g", 0, 0.5, 0.872], ["Ga", "1d", 0, 0, 0.5]], "relaxed_in": "r²SCAN", "starting_structure": "a calculated one from the Alexandria database"}, "values": {"mean_charges_e": {"Sr": 1.41, "Pd": -0.86, "Zn": 0.13, "Ga": 0.21}, "charges_of_unlike_sites_e": {"Pd1": -0.67, "Pd2": -0.67, "Pd3": -1.04, "Zn1": 0.21, "Zn2": 0.09}, "mean_basin_volumes_Å3": {"Sr": 18.6, "Pd": 23.5, "Zn": 16.1, "Ga": 17.4}}, "ground_state": {"method": "r²SCAN", "program": "our DFT code", "energy_above_hull_meV_per_atom": 26, "magnetic_order": "none"}, "run_times": {"this_property": ["Our DFT code, r²SCAN single point with Bader charges (10 atoms, 432 k-points): 34 s on 4 vCPUs (AMD EPYC)."]}}